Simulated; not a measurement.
{"formula": "C14H14B2N2O12Pt", "space_group": "P-1", "property": "electric field gradients and quadrupole couplings", "method": {"name": "r²SCAN+rVV10", "program": "dft", "known_error": "In our tests on 74 crystals, 83 quadrupole couplings of various elements lay typically 10% from the measured ones, and within 25% four times in five, though small ones can be far off."}, "notes": ["The gradients are for atoms at rest. Vzz is the tensor's principal value of largest size. A coupling is the size of eQVzz/h, for the isotope's tabulated quadrupole moment Q (Stone, IAEA, INDC(NDS)-0833, 2021). A site's number counts its element's sites in the structure's order.", "Spin–orbit coupling is left out, which can move the gradients at and beside Pt. In our tests it moved some heavy elements' by next to nothing, and Bi's in Bi₂Se₃ by over half.", "Our tests had no ²H, and no ¹⁴N in a molecule. Where water or a CH₃, NH₃ or NH₄ group turns, a measured coupling is an average, and can be far smaller.", "The remaining notes are on the crystal's structure and ground state.", "With spin–orbit coupling a gap in r²SCAN+rVV10 is usually too narrow, so it needn't be nearer the real one than the gap without."], "caution": "Some of these results are doubtful; see the notes after them.", "structure": {"cell": {"a": 3.549, "b": 10.307, "c": 12.201, "alpha": 102.4, "beta": 96.26, "gamma": 96.76}, "sites": [["N", "2i", 0.1913, 0.7033, 0.2056], ["H", "2i", 0.026, 0.4978, 0.8201], ["H", "2i", 0.0413, 0.8761, 0.7044], ["H", "2i", 0.1486, 0.4714, 0.6178], ["H", "2i", 0.2433, 0.6881, 0.1212], ["H", "2i", 0.277, 0.9491, 0.4362], ["H", "2i", 0.3278, 0.3359, 0.3497], ["H", "2i", 0.3952, 0.9052, 0.234], ["Pt", "1a", 0, 0, 0], ["B", "2i", 0.0293, 0.2428, 0.447], ["C", "2i", 0.0404, 0.597, 0.2419], ["C", "2i", 0.0283, 0.3859, 0.6472], ["C", "2i", 0.0587, 0.7409, 0.4267], ["C", "2i", 0.213, 0.8481, 0.3841], ["C", "2i", 0.2775, 0.8272, 0.2728], ["C", "2i", 0.3619, 0.2395, 0.1455], ["C", "2i", 0.4458, 0.2475, 0.0261], ["O", "2i", 0.1197, 0.874, 0.63], ["O", "2i", 0.1424, 0.1319, 0.1511], ["O", "2i", 0.2579, 0.3468, 0.4269], ["O", "2i", 0.2655, 0.1521, 0.9446], ["O", "2i", 0.3297, 0.6581, 0.9869], ["O", "2i", 0.4943, 0.3318, 0.2269]], "relaxed_in": "r²SCAN+rVV10", "starting_structure": "a measured one from the Crystallography Open Database"}, "values": {"sites": {"N": {"Vzz_1e21_V_per_m2": 1.87, "asymmetry": 0.81, "isotope": "14N", "quadrupole_coupling_size_MHz": 0.926, "highest_NQR_line_MHz": 0.882}, "H1": {"Vzz_1e21_V_per_m2": 2.68, "asymmetry": 0.07, "isotope": "2H", "quadrupole_coupling_size_MHz": 0.185, "highest_NQR_line_MHz": 0.142}, "H2": {"Vzz_1e21_V_per_m2": 3.76, "asymmetry": 0.07, "isotope": "2H", "quadrupole_coupling_size_MHz": 0.26, "highest_NQR_line_MHz": 0.2}, "H3": {"Vzz_1e21_V_per_m2": 2.83, "asymmetry": 0.04, "isotope": "2H", "quadrupole_coupling_size_MHz": 0.195, "highest_NQR_line_MHz": 0.149}, "H4": {"Vzz_1e21_V_per_m2": 2.13, "asymmetry": 0.18, "isotope": "2H", "quadrupole_coupling_size_MHz": 0.147, "highest_NQR_line_MHz": 0.117}, "H5": {"Vzz_1e21_V_per_m2": 2.9, "asymmetry": 0.04, "isotope": "2H", "quadrupole_coupling_size_MHz": 0.2, "highest_NQR_line_MHz": 0.152}, "H6": {"Vzz_1e21_V_per_m2": 3.13, "asymmetry": 0.07, "isotope": "2H", "quadrupole_coupling_size_MHz": 0.216, "highest_NQR_line_MHz": 0.166}, "H7": {"Vzz_1e21_V_per_m2": 2.79, "asymmetry": 0.06, "isotope": "2H", "quadrupole_coupling_size_MHz": 0.193, "highest_NQR_line_MHz": 0.148}, "Pt": {"Vzz_1e21_V_per_m2": null}, "B": {"Vzz_1e21_V_per_m2": 2.97, "asymmetry": 0.27, "Vzz_axis": "at 90° to its shortest bond (to O)", "isotope": "11B", "quadrupole_coupling_size_MHz": 2.92, "highest_NQR_line_MHz": 1.48}, "C1": {"Vzz_1e21_V_per_m2": -3.64, "asymmetry": 0.77}, "C2": {"Vzz_1e21_V_per_m2": 3.68, "asymmetry": 0.24}, "C3": {"Vzz_1e21_V_per_m2": 5.04, "asymmetry": 0.41}, "C4": {"Vzz_1e21_V_per_m2": 3.28, "asymmetry": 0.17}, "C5": {"Vzz_1e21_V_per_m2": -3.33, "asymmetry": 0.77}, "C6": {"Vzz_1e21_V_per_m2": 3.36, "asymmetry": 0.61}, "C7": {"Vzz_1e21_V_per_m2": 3.37, "asymmetry": 0.49}, "O1": {"Vzz_1e21_V_per_m2": 11.1, "asymmetry": 0.19, "isotope": "17O", "quadrupole_coupling_size_MHz": 6.89, "highest_NQR_line_MHz": 2.05}, "O2": {"Vzz_1e21_V_per_m2": 10.3, "asymmetry": 0.18, "isotope": "17O", "quadrupole_coupling_size_MHz": 6.36, "highest_NQR_line_MHz": 1.9}, "O3": {"Vzz_1e21_V_per_m2": 9.56, "asymmetry": 0.07, "isotope": "17O", "quadrupole_coupling_size_MHz": 5.92, "highest_NQR_line_MHz": 1.77}, "O4": {"Vzz_1e21_V_per_m2": 10.4, "asymmetry": 0.39, "isotope": "17O", "quadrupole_coupling_size_MHz": 6.43, "highest_NQR_line_MHz": 1.87}, "O5": {"Vzz_1e21_V_per_m2": -12.6, "asymmetry": 0.3, "isotope": "17O", "quadrupole_coupling_size_MHz": 7.78, "highest_NQR_line_MHz": 2.29}, "O6": {"Vzz_1e21_V_per_m2": -13.2, "asymmetry": 0.2, "isotope": "17O", "quadrupole_coupling_size_MHz": 8.16, "highest_NQR_line_MHz": 2.43}}}, "ground_state": {"method": "r²SCAN+rVV10", "program": "dft", "energy_above_hull_meV_per_atom": 231, "magnetic_order": "none"}, "notes_on_the_results": {"notes": ["In 10²¹ V/m², Vzz comes out as −17.1 (asymmetry 0.74) at Pt. That isn't given as a value, since it's what is left of large parts that cancel, on which our codes have disagreed.", "By Löwdin's projections, B's p orbital along the axis of Vzz holds 0.50 electrons, and the two across it 0.66 each on average. These counts move charge from anions to cations, so they compare only between sites with like neighbours, and to about 0.03 electron. In our tests an imbalance of under 0.2 electron followed the gradient poorly.", "Where the asymmetry is near 1, Vzz's sign and axis say little.", "The remaining notes are on the crystal's structure and ground state.", "Its volume ends 5% smaller than in the measured structure from which it began. The calculation leaves out thermal and zero-point expansion.", "In our tests on crystals of molecules, so narrow a gap in r²SCAN+rVV10 was typically 25 to 40% narrower than HSE06's."]}, "run_times": {"this_property": ["r²SCAN+rVV10 single point with electric field gradients (45 atoms, 108 k-points): 28 s on 16 vCPUs (Intel Xeon).", "r²SCAN+rVV10 single point (45 atoms, 108 k-points): 41 s on 16 vCPUs (Intel Xeon).", "Together these used 18 vCPU-minutes."]}}